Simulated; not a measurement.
{"formula": "Ba3ZnO4", "space_group": "R-3c", "property": "Seebeck coefficient against doping and temperature", "of": {"carriers": "electrons"}, "method": {"name": "Boltzmann equation at a constant relaxation time, on r²SCAN's bands with spin–orbit coupling", "program": "The DFT code and BoltzTraP2 26.3.1"}, "notes": ["BoltzTraP2 interpolated the bands from 82 k-points that symmetry leaves distinct, and misses further points near the edges by about 1 meV.", "Each mass is that of one parabolic band with as many electrons and the same conductivity or Seebeck coefficient.", "The values without an axis are for grains of all orientations side by side.", "While one sign of carrier conducts, the coefficient depends on how the relaxation time changes with energy, and not on its length. The second set of values has scattering in proportion to the density of states, which in doped crystals missed measurements by more, nearly always falling short, and sometimes had the wrong sign.", "The highest power factor is sought among the dopings of 10¹⁷ to 10²¹ per cm³ that give the coefficient the carriers' own sign, and leave the Fermi level within 0.5 eV of the gap.", "Doping only moves the Fermi level in the static crystal's bands, which is crude at 10²¹ per cm³. Phonon drag and polarons are left out, and whether the crystal can be so doped or so heated isn't calculated.", "The remaining notes are on the crystal's structure and ground state.", "The gap in r²SCAN is typically 20 to 30% too narrow, by our tests."], "caution": "Some of these results are doubtful; see the notes after them.", "structure": {"cell": {"a": 7.904, "c": 16.534}, "sites": [["Ba", "18e", 0.4118, 0, 0.25], ["Zn", "6a", 0, 0, 0.25], ["O", "6b", 0, 0, 0], ["O", "18e", 0.7624, 0, 0.25]], "relaxed_in": "r²SCAN", "starting_structure": "a calculated one, made by putting other elements into a structure from the Materials Project or the Crystallography Open Database and relaxing it with the learned potential PET-OMat"}, "values": {"net_doping_per_cm3": [1e+18, 1e+19, 1e+20, 1e+21], "seebeck_coefficient_microvolt_per_K": {"300 K": [-556, -359, -173, -42], "600 K": [-639, -441, -246, -79], "900 K": [-684, -485, -289, -106]}, "seebeck_coefficient_with_scattering_by_density_of_states_microvolt_per_K": {"300 K": [-506, -311, -139, -28], "600 K": [-600, -403, -212, -53], "900 K": [-647, -449, -254, -75]}, "seebeck_coefficient_by_axis_microvolt_per_K": {"a": {"300 K": [-559, -362, -174, -39], "600 K": [-637, -439, -244, -75], "900 K": [-680, -482, -285, -102]}, "c": {"300 K": [-548, -352, -169, -50], "600 K": [-644, -446, -253, -88], "900 K": [-694, -495, -299, -115]}}, "conductivity_over_relaxation_time_1e18_per_ohm_m_s": {"300 K": [0.029, 0.29, 2.9, 27], "600 K": [0.028, 0.28, 2.8, 26], "900 K": [0.027, 0.27, 2.7, 25]}, "conductivity_over_relaxation_time_by_axis_1e18_per_ohm_m_s": {"a": {"300 K": [0.032, 0.32, 3.2, 29], "600 K": [0.031, 0.31, 3.1, 28], "900 K": [0.03, 0.3, 3.0, 27]}, "c": {"300 K": [0.023, 0.22, 2.1, 23], "600 K": [0.022, 0.22, 2.2, 23], "900 K": [0.022, 0.22, 2.2, 22]}}, "fermi_level_above_the_conduction_band_bottom_eV": {"300 K": [-0.1, -0.04, 0.03, 0.23], "600 K": [-0.26, -0.14, -0.01, 0.22], "900 K": [-0.43, -0.25, -0.06, 0.21]}, "conductivity_mass_in_electron_masses": {"300 K": [0.98, 0.98, 0.98, 1.0], "600 K": [1.0, 1.0, 1.0, 1.1], "900 K": [1.0, 1.0, 1.0, 1.1]}, "seebeck_mass_in_electron_masses": {"300 K": [1.6, 1.6, 1.6, 1.4], "600 K": [1.5, 1.5, 1.5, 1.4], "900 K": [1.5, 1.5, 1.4, 1.3]}, "highest_power_factor_over_relaxation_time_1e10_W_per_m_K2_s": {"300 K": 8.7, "600 K": 21, "900 K": 33}, "doping_at_that_power_factor_per_cm3": {"300 K": 2e+20, "600 K": 3e+20, "900 K": 5e+20}, "seebeck_coefficient_at_that_power_factor_microvolt_per_K": {"300 K": -142, "600 K": -152, "900 K": -160}, "gap_of_these_bands_eV": 2.51}, "ground_state": {"method": "r²SCAN", "program": "dft", "energy_above_hull_meV_per_atom": 27, "magnetic_order": "none"}, "notes_on_the_results": {"notes": ["The bands have a gap of 2.51 eV, against a gap of 2.52 eV without spin–orbit coupling.", "Within 0.3 eV of their bottom, the conduction bands have minima at a point near k = (0, 0, 0.65) (2 valleys). Here k is in the reciprocal axes of the conventional cell. Valleys with a barrier of under 15 meV between them count as one."], "on_the_method": {"known_error": "In our only tests with gaps over 1 eV in r²SCAN, on three oxides and TiCoSb, whose gaps reach 2.2 eV, it fell short of all 14 measured coefficients, typically by a third."}}, "run_times": {"this_property": ["r²SCAN+SOC single point with band energies, 2 runs (16 atoms, 50 k-points): 18 s (bands at 26 k-points) and 39 s (bands at 84 k-points) on 16 vCPUs (AMD EPYC).", "BoltzTraP2, band interpolation and Boltzmann transport (16 atoms, 14 bands, 82 irreducible k-points): 4 s on 4 vCPUs (Intel Xeon).", "BoltzTraP2, band interpolation and search for valleys (16 atoms, 14 bands, 82 irreducible k-points): 2 s on 4 vCPUs (Intel Xeon).", "Together these used 16 vCPU-minutes."]}}